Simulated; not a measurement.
{"formula": "K3Pt2S4", "space_group": "Cmcm", "property": "plasma frequency and Fermi velocity", "method": {"name": "r²SCAN+rVV10", "program": "The DFT code and BoltzTraP2 26.3.1", "known_error": "In our tests on 28 metals, its plasma frequencies missed the measured ones by 13% in the median and were mostly too high, most of all in the magnets Fe and FeSn, at 1.7 and 2.6 times the measured."}, "notes": ["BoltzTraP2 interpolated the bands from 10935 irreducible k-points. The sums over the Fermi surface are at 300 K, without spin–orbit coupling. The plasma frequency is Drude's, unscreened. All electrons are taken to have one mean free path λ, which isn't calculated. Correlations that make electrons heavier are left out.", "These are the figures of the magnetic order that is given, and can change much with that order."], "caution": "The crystal's structure or ground state is in some doubt; see the notes after the results.", "structure": {"cell": {"a": 7.125, "b": 9.925, "c": 13.368}, "sites": [["K", "4c", 0, 0.2451, 0.25], ["K", "8f", 0, 0.3377, 0.5625], ["Pt", "4a", 0, 0, 0], ["Pt", "4c", 0, 0.9156, 0.25], ["S", "16h", 0.216, 0.0697, 0.6201]], "relaxed_in": "r²SCAN+rVV10", "starting_structure": "a calculated one from the Open Quantum Materials Database"}, "values": {"plasma_frequency_eV": 1.08, "rms_fermi_velocity_1e5_m_per_s": 1.74, "resistivity_times_mean_free_path_1e-16_ohm_m2": 91.2, "lowest_plasma_frequency_eV": 0.27, "highest_plasma_frequency_eV": 1.77, "resistivity_times_mean_free_path_along_best_axis_1e-16_ohm_m2": 39.5, "resistivity_times_mean_free_path_along_worst_axis_1e-16_ohm_m2": 667, "spin_polarisation_of_current_percent": -94}, "ground_state": {"method": "r²SCAN+rVV10", "program": "dft", "energy_above_hull_meV_per_atom": 48, "magnetic_order": "ferromagnetic", "kind_of_order_is_decided_in_this_method": false}, "notes_on_the_results": {"notes": ["The plasma frequency is 1.77 eV along c, 0.55 along a and 0.27 along b, with a root mean square of 1.08.", "The resistivity times λ is 39.5 × 10⁻¹⁶ Ω m² along c, 164 along a and 667 along b, with a harmonic mean of 91.2.", "The mean plasma frequency is 0.19 eV for the majority spin and 1.06 eV for the minority spin, which add in squares. In these sums the two spins have 0.05 and 0.34 states per eV and atom, with root-mean-square velocities of 0.86 and 1.84 × 10⁵ m/s. With one relaxation time, the current's spin polarisation is 94%, in favour of the minority spin.", "The remaining notes are on the crystal's structure and ground state.", "The magnetic order is undecided, since the lowest states are too close to rank with confidence. DFT often gives a metal weak moments that the real one lacks, so this one's may not be real."]}, "run_times": {"this_property": ["r²SCAN+rVV10 single point with band energies, 39 runs (18 atoms, 192 k-points, spin-polarised): from 31 s (bands at 40 k-points) to 3.1 min (bands at 575 k-points) on 16 vCPUs, summing to 65 min.", "BoltzTraP2, band interpolation and Boltzmann transport, 5 runs (18 atoms): from 2 s (8 bands, 40 irreducible k-points) to 12 s (9 bands, 1,446 irreducible k-points) on 4 vCPUs (Intel Xeon), summing to 22 s.", "BoltzTraP2, band interpolation and Boltzmann transport, 2 runs (18 atoms, 9 bands): 51 s (3,971 irreducible k-points) and 7.4 min (10,935 irreducible k-points) on 32 vCPUs (Intel Xeon).", "Together these used 22 vCPU-hours."]}}